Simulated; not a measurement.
{"formula": "La5As4Se", "space_group": "Immm", "property": "optical response and colour of a metal", "method": {"name": "r²SCAN+rVV10", "program": "dft", "known_error": "In our tests on 21 metals, its reflectance near 633 nm missed the measured one by 4 percentage points in the median, but by 19 to 28 in copper, TiN and AuAl₂, and in an earlier test by 38 in VN."}, "notes": ["The spectrum is that of independent particles, without local fields or spin–orbit coupling. The free electrons' damping isn't calculated, but taken as 0.1 eV. The transitions between bands are smeared by 0.1 eV, and their lifetimes, which would smooth peaks and dips, are left out.", "A reflectance is a flat surface's at normal incidence, and the colour is that of its mirror reflection in daylight. They and ε are means over polarisations. The film is free-standing and has that mean ε, and the sunlight is AM1.5G. The sphere is far smaller than the wavelength, and a value for a range is a mean over photon energy.", "r²SCAN+rVV10 misplaces the f levels of La, so the transitions from or to them are unreliable.", "The lowest plasmon is taken as the first energy at which ε₁ rises through zero with an ε₂ under 2, or under 5 if that zero is sharp. The strongest peak of energy loss can lie far higher."], "structure": {"cell": {"a": 4.354, "b": 6.151, "c": 21.77}, "sites": [["La", "2a", 0, 0, 0], ["La", "4i", 0, 0, 0.1999], ["La", "4i", 0, 0, 0.3965], ["As", "4j", 0.5, 0, 0.0987], ["As", "4j", 0.5, 0, 0.3005], ["Se", "2d", 0.5, 0, 0.5]], "relaxed_in": "r²SCAN+rVV10", "starting_structure": "a calculated one from the Alexandria database"}, "values": {"unscreened_plasma_energy_of_free_electrons_eV": 2.92, "least_unscreened_plasma_energy_over_polarisations_eV": 2.73, "polarisation_of_plasmon_and_onset": "along b", "lowest_plasmon_eV": 0.94, "interband_onset_eV": 1.41, "width_of_clear_window_above_plasmon_eV": 0.47, "reflectance_percent": {"450 nm": 30, "550 nm": 31, "633 nm": 33, "650 nm": 33}, "permittivity_at_633_nm": {"ε1": 9.7, "ε2": 7.4}, "interband_ε2": {"0.5 eV": 1.5, "0.75 eV": 0.38, "1 eV": 0.19, "1.25 eV": 0.36, "1.5 eV": 2.0, "2 eV": 7.5, "3 eV": 7.4, "5 eV": 7.3}, "colour_CIELAB": {"L*": 63, "a*": 2, "b*": 2, "C*": 2}, "sunlight_absorbed_by_an_opaque_piece_percent": 67, "daylight_through_a_10_nm_film_percent": 47, "width_of_hyperbolic_range_eV": 0.0, "absorption_of_a_small_sphere_in_water_um2_per_um3": {"400 to 700 nm": 9.9, "700 to 1350 nm": 2.8}, "mean_interband_ε2_from_800_to_2500_nm": 0.66}, "ground_state": {"method": "r²SCAN+rVV10", "program": "dft", "energy_above_hull_meV_per_atom": 4, "magnetic_order": "none"}, "notes_on_the_results": {"notes": ["The free electrons' plasma energy is 2.92 eV (2.9 along a, 3.1 along b and 2.7 along c). The plasmon is given for light polarised along b, where the crystal conducts best. With the transitions between bands, the lowest plasmon lies at 0.94 eV, where that polarisation's ε₁ rises through zero and ε₂, with the free electrons' part, is 1.4. By axis, the lowest plasmons are: 0.94 eV along a, 0.94 eV along b and 0.96 eV along c.", "Up to 8 eV, the mean ε₂ of the transitions between bands has local peaks of 11 at 4.2 eV and 9.7 at 6.3 eV. For light polarised along b, the ε₂ of the transitions between bands first reaches 1 at 1.41 eV. It stays under 1 from the plasmon up to 1.41 eV, which is a clear window of 0.47 eV.", "Between 0.5 and 5 eV, a small sphere of it in water absorbs with its most prominent peak at 0.84 eV, where its cross-section for each volume is 50 μm² per μm³ and ε is −3.6 + 1.6i for the polarisation that absorbs most. The sphere's plasmon needs ε₁ near −3.5 and a small ε₂.", "From 6.23 eV to 6.32 eV, ε₁ is negative for one polarisation and positive for another. But to count as hyperbolic it has to be larger in size than ε₂ in both, and no such range is 0.05 eV wide. Within that stretch it comes nearest at 6.27 eV, where ε is 0.13 + 9.9i along a, 0.52 + 9.7i along b and −0.53 + 9.6i along c."]}, "run_times": {"this_property": ["r²SCAN+rVV10 single point with independent-particle optics (10 atoms, 240 k-points, 139 empty bands, k·p interpolation between the k-points): 25 min on 16 vCPUs (AMD EPYC)."]}}